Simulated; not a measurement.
{"formula": "Ra2Sr2Sb2O", "space_group": "I4/mmm", "property": "spin–orbit splittings at the band edges", "method": {"name": "r²SCAN with spin–orbit coupling", "program": "dft", "known_error": "In our tests on 11 semiconductors with no atom heavier than tellurium, r²SCAN's split-off energies were typically 5% under the measured ones (in Carrier and Wei, arXiv:cond-mat/0403409), while its gaps are usually too narrow, and its spin splittings have had only one test against measurement (Sakano et al., arXiv:1205.3005)."}, "notes": ["The bands, and so the gap, were made self-consistent with spin–orbit coupling, with no atom moved.", "The crystal has an inversion, which with time reversal keeps every level twofold, so no band's spins are split.", "Coordinates of k are in the reciprocal axes of the conventional cell.", "The remaining notes are on the crystal's structure and ground state.", "Nearly all the compounds of Ra from which the hull is built are copies of like elements' compounds, so a missing competing phase is likelier than usual.", "Without spin–orbit coupling, a narrow gap in r²SCAN+rVV10 of a compound of Sb, Te, Hg or Tl can be too wide as well as too narrow.", "With spin–orbit coupling a gap in r²SCAN+rVV10 is usually too narrow, so it needn't be nearer the real one than the gap without."], "values": {"r²SCAN_gap_without_the_coupling_eV": 0.89, "r²SCAN_gap_with_the_coupling_eV": 0.64, "valence_top_at": "zone-boundary point k = (0, 0, 1)", "conduction_bottom_at": "zone-boundary point k = (0, 0, 1)", "valence_spin_splitting_meV": 0, "valence_spin_splitting_coefficient_α_eV_Å": 0, "conduction_spin_splitting_meV": 0, "conduction_spin_splitting_coefficient_α_eV_Å": 0}, "structure": {"cell": {"a": 5.118, "c": 18.27}, "sites": [["Ra", "4e", 0, 0, 0.1677], ["Sr", "4c", 0, 0.5, 0], ["Sb", "4e", 0, 0, 0.3711], ["O", "2a", 0, 0, 0]], "relaxed_in": "r²SCAN+rVV10", "starting_structure": "a guess, made by putting other elements into another crystal's structure, with its cell estimated from like compounds, by learned potentials and a fit to DFT's volumes"}, "ground_state": {"method": "r²SCAN+rVV10", "program": "dft", "energy_above_hull_meV_per_atom": 0, "magnetic_order": "none"}, "notes_on_the_results": {"notes": ["Without the coupling, neither edge is a threefold level that lies clear of the other bands, so no split-off energy is given."]}, "run_times": {"this_property": ["r²SCAN single point, 2 runs (7 atoms): 10 s (75 k-points) and 20 s (200 k-points) on 4 vCPUs (Intel Xeon).", "r²SCAN single point with band energies, 2 runs (7 atoms, 100 k-points): 13 s (bands at 3 k-points) and 22 s (bands at 60 k-points) on 4 vCPUs (Intel Xeon).", "r²SCAN+SOC single point with band energies (7 atoms, 64 k-points, with a search for the band edges over many further k-points): 75 s on 16 vCPUs (Intel Xeon).", "Together these used 24 vCPU-minutes."]}}